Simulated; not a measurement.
{"formula": "Cr3Si", "space_group": "Pm-3n", "property": "relaxed structure and ground state", "method": {"name": "rev-vdW-DF2", "program": "VASP 6.6.1", "in_general": "The crystal is relaxed with density functional theory in VASP, a plane-wave PAW code, using rev-vdW-DF2, a nonlocal van der Waals functional, with spin. DFT starts from a learned potential's guess (PET-MAD or PET-OMat) where that lies near the starting structure, and from the starting structure too where the guess goes far. A few collinear magnetic orders are tried wherever a moment survives, and the relaxation keeps the starting symmetry unless such an order lowers it. All this is at 0 K, for perfectly ordered crystals, without zero-point energy, spin–orbit coupling or a Hubbard U. VASP gives the energies, forces and stresses, and our own optimiser moves the atoms and the cell, with the stress corrected for the finite cutoff."}, "structure": {"cell": {"a": 4.492}, "sites": [["Cr", "6c", 0.25, 0, 0.5], ["Si", "2a", 0, 0, 0]], "relaxed_in": "rev-vdW-DF2", "starting_structure": "a measured one from the Crystallography Open Database", "before_relaxation": {"space_group": "Pm-3n", "cell": {"a": 4.555}, "sites": [["Cr", "6c", 0.25, 0, 0.5], ["Si", "2a", 0, 0, 0]]}}, "values": {"volume_Å3_per_atom": 11.33, "density_g_per_cm3": 6.75, "formation_energy_eV_per_atom": -0.334, "band_gap_eV": 0.0, "magnetic_order": "none"}, "measured": ["Measured at an unlisted temperature: a = 4.555 Å (Arkiv foer Kemi, Mineralogi och Geologi, A 11, 1, 1933; COD 1010032). Cells that old were often given in kX units, and so may be 0.2% too short. The relaxed volume is 4.1% smaller."], "notes_on_the_results": {"notes": ["Relaxed Cr₃Si: space group Pm-3n, 8 atoms in the primitive cell, 11.33 Å³ per atom, 6.75 g/cm³", "Neighbours: Cr has 10 Cr (2 at 2.25 and 8 at 2.75 Å) and 4 Si at 2.51 Å. Si has 12 Cr at 2.51 Å [icosahedron]. The shortest Si–Si distance is 3.89 Å.", "Formation energy: −0.334 eV per atom, from antiferromagnetic bcc Cr (space group Im-3m) and Si (space group Fd-3m).", "Magnetism: no moments. No lower state came from starting with parallel or opposed spins.", "Band gap (rev-vdW-DF2): none, so it is a metal. The density of states at the Fermi level, averaged over about 0.1 eV, is 0.69 per eV per atom."]}, "run_times": {"this_calculation": ["VASP, rev-vdW-DF2 single point, 10 runs (8 atoms): from 35 s (256 k-points, light settings) to 2.1 min (256 k-points, spin-polarised, light settings) on 16 vCPUs, summing to 12 min.", "VASP, rev-vdW-DF2 single point, 7 runs (16 atoms, 128 k-points, spin-polarised, light settings): 1.9 to 4.7 min each on 32 vCPUs, summing to 23 min.", "The learned potential PET-OMat, finite-difference Hessian to precondition DFT's relaxation (8 atoms): 7 s on 4 vCPUs (AMD EPYC).", "VASP, rev-vdW-DF2 relaxation (8 atoms, 256 k-points, 3 steps): 92 s on 16 vCPUs (AMD EPYC).", "VASP, rev-vdW-DF2 single point with band energies (8 atoms, 500 k-points, bands at 68 k-points): 67 s on 16 vCPUs (Intel Xeon).", "Together these used 16 vCPU-hours."]}}